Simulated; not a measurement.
{"property": "energy of a planar fault", "host": "SiC", "host_structure": "wurtzite", "fault": "prismatic stacking fault on (1 1 -2 0), with a shift of 1/2[1 -1 0 1]", "series": ["The prismatic stacking fault on (1 1 -2 0), with a shift of 1/2[1 -1 0 1] in wurtzite crystals", "Planar faults in wurtzite SiC"], "definition": "The energy is the excess over the perfect crystal, for each unit of the fault's area.", "method": "r²SCAN, with plane waves and PAW, in a periodic cell of 80 atoms with no vacuum, and one fault in its 31 Å. The learned potential PET-MAD relaxed 4 shaken starts, and 4 in cells doubled in the plane. r²SCAN relaxed the ideal structure, the potential's lowest and a shake of the best, with the atoms and the cell's third vector free. No atom was added or removed. The plane waves faded out smoothly about a cutoff of 390 eV, with Gaussian smearing of 0.01 eV, and energies are taken to zero width. It was relaxed on 6×5×1 (generalised) k-points, and its energy is on 9×9×1 (generalised). The DFT code's search for lower electronic states ran on each final structure, and included magnetic ones. HSE06, PBEsol and LDA repeated it as single points on r²SCAN's structures, at 390, 390 and 390 eV. The structures were scaled by 1.000 for PBEsol and 0.994 for LDA, which brings the pure host to that functional's own volume. HSE06 took the coarser mesh, and its energies add r²SCAN's change from that to the finer one. TASK gave band edges alone. There is no spin–orbit coupling, and no vibration or temperature. Neighbours are listed out to 2.30 Å, or to 1.22 times the nearest one's distance if that is more.", "known_errors": "Boundaries of this sort haven't been checked against measurements. Cells half as long again moved 14 faults' energies by 1.2 mJ/m² (0.5%) on average, and at most by 9 (2.5%). A search with about three times the starts changed none of 19 boundaries drawn at random.", "fault_energy_mJ_per_m2": {"r2SCAN": 1430, "HSE06": 1405, "PBEsol": 1358, "LDA": 1419}, "agreement": "The methods agree on the sign. They span 72, or 5% of their mean size.", "band_edges": {"about": "These are one-electron levels of the repeated cell, with no exciton. Each shift is from the perfect crystal's edge, aligned by the atoms' potentials midway between faults, and a narrowing over the gap means that the bands overlap. r²SCAN looked for the edges at the crystal's valleys and along lines of the plane's zone, and the other functionals took its best k-points, which are in the cell's first two reciprocal vectors. A share is a level's within 4 Å of a fault's middle, where 30% of the atoms lie. A level that the fault binds weakly or repels depends on the faults' spacing. A shift away from the gap comes from the repetition, and a lone fault has none. Against 12 measured falls of an exciton's energy at stacking faults, HSE06's narrowing had a median error of 23% (0.03 eV). It was within 15% for six of seven faults in 4H-SiC and 78% too large for the (4,1) fault, and 31 to 52% too small in GaN, ZnO and GaAs. Other boundaries' levels weren't checked. Cells half as long again moved five narrowings by 0.02 eV (14%) on average, and more than doubled 3C-SiC's, which is polar.", "HSE06": {"perfect_gap_eV": 3.16, "narrowing_eV": 0.08, "last_filled_level": {"shift_eV": 0.073, "share_near_a_fault": 0.69, "k_in_the_plane": [0.0, 0.0]}, "first_empty_level": {"shift_eV": -0.007, "share_near_a_fault": 0.35, "k_in_the_plane": [0.0, 0.0]}}, "r2SCAN": {"perfect_gap_eV": 2.659, "narrowing_eV": 0.098, "last_filled_level": {"shift_eV": 0.082, "share_near_a_fault": 0.73, "k_in_the_plane": [0.0, 0.0]}, "first_empty_level": {"shift_eV": -0.016, "share_near_a_fault": 0.39, "k_in_the_plane": [0.0, 0.0]}}, "TASK": {"perfect_gap_eV": 3.053, "narrowing_eV": 0.092, "last_filled_level": {"shift_eV": 0.088, "share_near_a_fault": 0.73, "k_in_the_plane": [0.0, 0.0]}, "first_empty_level": {"shift_eV": -0.004, "share_near_a_fault": 0.34, "k_in_the_plane": [0.0, 0.0]}}, "agreement_on_the_narrowing": "The methods agree on the sign. They span 0.018, or 20% of their mean size."}, "at_the_fault_r2SCAN": {"energy_for_each_cell_of_the_plane_meV": 2400.2, "area_of_that_cell_ang2": 26.89, "on_the_coarser_mesh_mJ_per_m2": 1430, "expansion_along_the_normal_ang": 0.151, "nearest_inequivalent_atoms": [{"element": "Si", "height_ang": -5.45, "neighbours_ang": "1 C at 1.879, 2 C at 1.884, 1 C at 1.898", "bader_charge_e": 2.9}, {"element": "C", "height_ang": -5.45, "neighbours_ang": "3 Si at 1.884, 1 Si at 1.898", "bader_charge_e": -2.89}, {"element": "Si", "height_ang": -3.92, "neighbours_ang": "3 C at 1.884, 1 C at 1.896", "bader_charge_e": 2.9}, {"element": "C", "height_ang": -3.92, "neighbours_ang": "2 Si at 1.880, 1 Si at 1.891, 1 Si at 1.896", "bader_charge_e": -2.9}, {"element": "Si", "height_ang": -2.38, "neighbours_ang": "1 C at 1.836, 1 C at 1.865, 2 C at 1.889", "bader_charge_e": 2.93}, {"element": "C", "height_ang": -2.38, "neighbours_ang": "2 Si at 1.864, 2 Si at 1.886", "bader_charge_e": -2.91}, {"element": "C", "height_ang": -0.89, "neighbours_ang": "1 Si at 1.836, 2 Si at 1.891, 1 Si at 1.921", "bader_charge_e": -2.88}, {"element": "Si", "height_ang": -0.88, "neighbours_ang": "1 C at 1.862, 2 C at 1.891, 1 C at 1.921", "bader_charge_e": 2.86}, {"element": "Si", "height_ang": 5.46, "neighbours_ang": "1 C at 1.879, 2 C at 1.884, 1 C at 1.898", "bader_charge_e": 2.9}, {"element": "C", "height_ang": 5.46, "neighbours_ang": "3 Si at 1.884, 1 Si at 1.898", "bader_charge_e": -2.89}]}, "starts_on_the_coarser_mesh_r2SCAN": [{"start": "the ideal structure", "atoms": 80, "energy_mJ_per_m2": 1430, "sideways_move_from_the_ideal_ang": 0.0, "ended": "as the one given"}, {"start": "the potential's lowest", "atoms": 80, "energy_mJ_per_m2": 1430, "sideways_move_from_the_ideal_ang": 0.0}, {"start": "a shake of the best", "atoms": 80, "energy_mJ_per_m2": 1430, "sideways_move_from_the_ideal_ang": 0.0}], "perfect_crystal_r2SCAN": {"space_group": "P6_3mc (186)", "unstrained_cell_to_which_the_indices_refer": {"a_ang": 3.075, "b_ang": 3.075, "c_ang": 5.048, "alpha": 90.0, "beta": 90.0, "gamma": 120.0}, "bulk_modulus_at_fixed_shape_and_sites_GPa": 227, "unstrained_gap_eV": 2.66, "atoms": [{"element": "Si", "neighbours_ang": "3 C at 1.883, 1 C at 1.897", "bader_charge_e": 2.9}, {"element": "C", "neighbours_ang": "3 Si at 1.883, 1 Si at 1.897", "bader_charge_e": -2.9}]}, "structure_r2SCAN": {"space_group": "Iba2 (45)", "cell_ang": [[5.048, 0.0, 0.0], [0.0, 5.327, 0.0], [-2.524, -2.663, 30.904]], "atoms_ang": ["Si -0.003 0.888 0.726", "Si 2.521 4.439 0.726", "C 3.148 0.888 0.726", "C 0.623 4.439 0.726", "Si -0.003 3.551 2.263", "Si 2.521 1.776 2.263", "C 3.148 3.551 2.264", "C 0.623 1.775 2.264", "Si -0.003 0.888 3.801", "Si 2.521 4.439 3.801", "C 3.148 0.888 3.801", "C 0.623 4.439 3.801", "Si -0.003 3.551 5.339", "Si 2.521 1.776 5.339", "C 3.148 3.552 5.339", "C 0.623 1.775 5.339", "Si -0.003 0.887 6.876", "Si 2.521 4.440 6.876", "C 3.148 0.888 6.877", "C 0.623 4.438 6.877", "Si -0.004 3.550 8.415", "Si 2.520 1.777 8.415", "C 3.147 3.553 8.414", "C 0.623 1.774 8.414", "Si -0.004 0.884 9.952", "Si 2.520 4.442 9.952", "C 3.147 0.892 9.954", "C 0.623 4.435 9.954", "Si -0.007 3.537 11.487", "Si 2.517 1.790 11.487", "C 3.145 3.562 11.490", "C 0.621 1.764 11.490", "Si -0.007 0.856 13.025", "Si 2.517 -0.856 13.025", "C 3.155 0.897 13.020", "C 0.630 -0.897 13.020", "Si 0.000 3.529 14.523", "Si 2.524 1.797 14.523", "C 3.158 3.611 14.515", "C 0.634 1.716 14.515", "Si 2.524 3.529 16.295", "Si 0.000 1.797 16.295", "C 0.634 3.611 16.303", "C 3.158 1.716 16.303", "Si 2.517 0.856 17.793", "Si -0.007 -0.856 17.793", "C 0.630 0.897 17.798", "C 3.155 -0.897 17.798", "Si 2.517 3.537 19.331", "Si -0.007 1.790 19.331", "C 0.621 3.562 19.328", "C 3.145 1.764 19.328", "Si 2.520 0.884 20.867", "Si -0.004 -0.884 20.867", "C 0.623 0.892 20.864", "C 3.147 -0.892 20.864", "Si 2.520 -1.777 22.404", "Si -0.004 1.777 22.404", "C 0.623 -1.774 22.404", "C 3.147 1.774 22.404", "Si 2.521 0.887 23.942", "Si -0.003 -0.887 23.942", "C 0.623 0.888 23.941", "C -1.901 -0.888 23.941", "Si 2.521 -1.776 25.479", "Si -0.003 1.776 25.479", "C 0.623 -1.775 25.480", "C -1.901 1.775 25.480", "Si 2.521 0.888 27.017", "Si -0.003 -0.888 27.017", "C 0.623 0.888 27.017", "C -1.901 -0.888 27.017", "Si 2.521 -1.776 28.555", "Si -0.003 1.776 28.555", "C 0.623 -1.775 28.555", "C -1.901 1.775 28.555", "Si 2.521 0.888 30.093", "Si -0.003 -0.888 30.093", "C 0.623 0.888 30.093", "C -1.901 -0.888 30.093"]}, "run_times": ["r²SCAN relaxation of the perfect crystal, in the DFT code (4 atoms): 8 s on 8 vCPUs (AMD EPYC).", "a search of a boundary's structures on the learned potential PET-MAD (80 atoms): 73 s on 16 vCPUs (Intel Xeon).", "r²SCAN relaxation of a fault, with single points of it and of the perfect crystal, in the DFT code (80 atoms): 898 s on 16 vCPUs (AMD EPYC 9755).", "HSE06 single points on r²SCAN's structures, in the DFT code (80 atoms): 20 s on one H100.", "PBEsol search for the perfect crystal's volume, in the DFT code (4 atoms): 11 s on 8 vCPUs (Intel Xeon).", "PBEsol single points on r²SCAN's structures, in the DFT code, 2 runs (80 atoms): 45 to 88 s each on 16 vCPUs (AMD EPYC 9755).", "LDA search for the perfect crystal's volume, in the DFT code (4 atoms): 10 s on 8 vCPUs (Intel Xeon).", "LDA single points on r²SCAN's structures, in the DFT code, 2 runs (80 atoms): 26 to 109 s each on 16 vCPUs (AMD EPYC 9755).", "TASK single points on r²SCAN's structures, in the DFT code, 2 runs (80 atoms): 91 to 194 s each on 16 vCPUs (AMD EPYC 9755)."]}